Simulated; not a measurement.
{"formula": "Rb3SeF", "space_group": "Pm-3m", "property": "orbital make-up of the electronic states", "method": {"name": "r²SCAN+rVV10, with Löwdin's projections of the states", "program": "our DFT code", "known_error": "In our tests on 61 crystals, our DFT code and VASP agreed within 0.05 eV on a centre and 1 point on a share nine times in ten, but another choice of orbitals often changes a share by 10 to 60% of itself, and typically moves a centre by 0.1 eV, or by 0.3 for an early metal's d and 0.7 for a metal's p."}, "notes": ["Our DFT code projects the states on free atoms' orbitals, made orthogonal by Löwdin's method, and our own script averages over energy, so counts and shares are approximate.", "A shell's centre is the mean energy of the middle 80% of its filled states, over all its element's atoms, and its marks are the means around their 10% and 90% points. Its count includes its share of the bonds, so a formally empty shell has one too.", "What a shell has below the lowest energy that is counted, as in the 2s bands of N, O and F, is left out, so its count can be short.", "Energies are from the valence-band top, and states are counted down to −12 eV, or −17 for Rb 4p. A shell may have gaps between its marks, so its centre is a mean and needn't be a level. Weight in a distant band can pull a mark far out, and the centre too.", "The shares of the highest filled and the lowest empty state are means over any states that are degenerate with them. Those within 0.3 eV can differ, since a flatter band nearby can outweigh that state.", "These states are calculated without spin–orbit coupling, which would split Rb 4p and Se 4p.", "The remaining notes are on the crystal's structure and ground state.", "The gap in r²SCAN+rVV10 is typically 20 to 30% too narrow, by our tests."], "caution": "Some of these results are doubtful; see the notes after them.", "values": {"filled_shells": {"Rb 4p": {"electrons_per_atom": 6.0, "centre_eV": -11.07, "lower_mark_eV": -11.5, "upper_mark_eV": -10.7}, "Se 4p": {"electrons_per_atom": 5.4, "centre_eV": -0.4, "lower_mark_eV": -0.7, "upper_mark_eV": -0.2}, "F 2p": {"electrons_per_atom": 5.9, "centre_eV": -4.33, "lower_mark_eV": -5.0, "upper_mark_eV": -4.0}}, "shares_within_0.3_eV_of_the_valence_band_top_percent": {"Se 4p": 95, "the rest": 5}, "shares_within_0.3_eV_of_the_conduction_band_bottom_percent": {"Se 4p": 3, "the rest": 96}, "shares_of_the_highest_filled_state_percent": {"Se 4p": 98, "the rest": 2}, "shares_of_the_lowest_empty_state_percent": {"the rest": 100}}, "structure": {"cell": {"a": 5.325}, "sites": [["Rb", "3c", 0, 0.5, 0.5], ["Se", "1a", 0, 0, 0], ["F", "1b", 0.5, 0.5, 0.5]], "relaxed_in": "r²SCAN+rVV10", "starting_structure": "a calculated one from the Alexandria database"}, "ground_state": {"method": "r²SCAN+rVV10", "program": "our DFT code", "energy_above_hull_meV_per_atom": 0, "magnetic_order": "none"}, "notes_on_the_results": {"notes": ["The highest energy at which Rb 4p holds most of the states is −10.70 eV, and the next band begins 0.20 eV above that.", "The rest of the states lies in shells that aren't named, such as most elements' outer s, or in no orbital, as between the atoms. At the conduction-band bottom it is so large that the named shells are a poor description. Most metals' empty p shells aren't projected on, so their neighbours' counts and shares take in part of that weight."]}, "run_times": {"this_property": ["Our DFT code, r²SCAN+rVV10 single point with density of states (5 atoms, 5×5×5 k-mesh, 11×11×11 k-mesh for the density of states): 15 s on 4 vCPUs (Intel Xeon)."]}}